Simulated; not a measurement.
{"formula": "HfZrTiNi2Pd2As4", "space_group": "Pm", "property": "plasma frequency and Fermi velocity", "method": {"name": "r²SCAN", "program": "The DFT code and BoltzTraP2 26.3.1", "known_error": "In our tests on 28 metals, its plasma frequencies missed the measured ones by 13% in the median and were mostly too high, most of all in the magnets Fe and FeSn, at 1.7 and 2.6 times the measured."}, "notes": ["BoltzTraP2 interpolated the bands from 2275 irreducible k-points. The sums over the Fermi surface are at 300 K, without spin–orbit coupling. The plasma frequency is Drude's, unscreened. All electrons are taken to have one mean free path λ, which isn't calculated. Correlations that make electrons heavier are left out."], "caution": "Some of these results are doubtful; see the notes after them.", "values": {"plasma_frequency_eV": 0.8, "rms_fermi_velocity_1e5_m_per_s": 2.01, "resistivity_times_mean_free_path_1e-16_ohm_m2": 166, "lowest_plasma_frequency_eV": 0.55, "highest_plasma_frequency_eV": 1.02, "resistivity_times_mean_free_path_along_best_axis_1e-16_ohm_m2": 103, "resistivity_times_mean_free_path_along_worst_axis_1e-16_ohm_m2": 308}, "structure": {"cell": {"a": 6.445, "b": 3.823, "c": 7.367, "beta": 90.64}, "sites": [["Hf", "1a", 0, 0, 0], ["Zr", "1b", 0.0741, 0.5, 0.612], ["Ti", "1b", 0.564, 0.5, 0.486], ["Ni", "1a", 0.9203, 0, 0.3598], ["Ni", "1b", 0.1615, 0.5, 0.2495], ["Pd", "1a", 0.3844, 0, 0.7423], ["Pd", "1b", 0.6837, 0.5, 0.8789], ["As", "1a", 0.2993, 0, 0.3977], ["As", "1a", 0.7797, 0, 0.6605], ["As", "1b", 0.2896, 0.5, 0.9504], ["As", "1b", 0.7788, 0.5, 0.2063]], "relaxed_in": "r²SCAN", "starting_structure": "a calculated one from the Open Quantum Materials Database"}, "ground_state": {"method": "r²SCAN", "program": "dft", "energy_above_hull_meV_per_atom": 7, "magnetic_order": "none"}, "notes_on_the_results": {"notes": ["The plasma frequency is 1.02 eV along b, 0.76 at 3° from [10−1] and 0.55 at 11° from [101], with a root mean square of 0.80. On their own k-mesh, these sums have 0.10 states per eV and atom at the Fermi level.", "The resistivity times λ is 103 × 10⁻¹⁶ Ω m² along b, 196 at 9° from [10−1] and 308 at 16° from [101], with a harmonic mean of 166.", "In this method it has few carriers, whose number rests on a slight overlap of the bands, so these figures are only rough."]}, "run_times": {"this_property": ["r²SCAN single point with band energies, 8 runs (11 atoms, 240 k-points): from 25 s (bands at 120 k-points) to 83 s (bands at 1,138 k-points) on 16 vCPUs (AMD EPYC), summing to 6.3 min.", "BoltzTraP2, band interpolation and Boltzmann transport, 4 runs (11 atoms, 4 bands): from 3 s (120 irreducible k-points) to 25 s (2,275 irreducible k-points) on 4 vCPUs (AMD EPYC), summing to 39 s.", "Together these used 1.7 vCPU-hours."]}}